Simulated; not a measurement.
{"material": "amorphous SiO₂/largely crystalline HfO₂ with an oxide layer of 50% Ba and 50% Ta", "family": "dipole layers between amorphous silica and largely crystalline hafnia", "design": {"dopant": "Ta", "codopant": "Ba", "share": 50}, "added_cations_1e14_per_cm2": {"Ba": 3.63, "Ta": 3.63}, "method": "Learned potentials made this structure. NEP89 quenched the two films, and PET-MAD relaxed them, and then, with every mass set to 25 u, melted the middle of the stack at 5000 K, held it at 3200 K for 4.5 ps, cooled it to 1400 K in 9 ps and then to 100 K, and relaxed it. r²SCAN at 500 eV (PAW, Γ point, dipole correction) then relaxed it for up to 12 steps, towards 0.12 eV/Å. Atoms tagged 0 stayed where the potentials put them, and those tagged 2 moved as one body. The undoped stacks' and crystalline oxides' values were calculated beforehand in the DFT code, with the same PAW files. A threshold shift is the vacuum step of a blank, which is the same stack with a layer of HfO₂, less this stack's.", "check_against_measurements": "This method missed its check: for six elements, differences between mean shifts were 0.32 V off, where 0.25 was allowed and predicting no change gives 0.44. That supports a large change's direction, and not its size. The other quantities are unchecked. No measured shift was compared for Ba.", "limits": "There is no silicon channel, gate metal or fixed charge, and the layer was put at the interface by hand. The potentials have no explicit long-range electrostatics. PET-MAD's energies favour large dipoles more than r²SCAN's do, so it probably exaggerates differences between layers. The slab's free faces can set its gap. The melt's height is fixed by an assumed volume for each oxide, which the added thickness mostly repeats.", "note": "This is one small glass. Its step scatters from glass to glass by 0.6 to 1.2 V, depending on the layer, so only the mean of many is a prediction. A state's shares are as the DFT code divides it among the atoms, and another division would give other shares.", "zero_of_the_shifts": "The blank only adds HfO₂ to HfO₂, which should shift nothing, yet its vacuum step lies 0.26 ± 0.05 V from that of the stack with no layer, for an unknown cause. So the zero of these shifts is unsure by about that much, and those from the blank were mostly more negative than the measured ones.", "threshold_shift_of_all_cells_V": {"mean": -0.731, "standard_error": 0.082, "cells": 128, "mean_from_the_stack_with_no_layer": -0.466}, "r2SCAN": {"vacuum_step_hafnia_less_silica_eV": -1.178, "slab_gap_eV": 4.031, "highest_filled_state_shares": {"O": 0.94, "Si": 0.04, "Hf": 0.0, "Ba": 0.01, "Ta": 0.0}, "lowest_empty_state_shares": {"O": 0.36, "Si": 0.01, "Hf": 0.08, "Ba": 0.02, "Ta": 0.54}, "threshold_shift_V": -0.448, "largest_force_left_eV_per_angstrom": 0.239, "dopants": {"Ba": {"effective_coordination_number": 5.14, "oxygen_bond_angstrom": 2.701, "share_of_its_oxygens_on_Si": 0.72, "share_of_its_oxygens_on_Hf": 0.36}, "Ta": {"effective_coordination_number": 5.08, "oxygen_bond_angstrom": 1.939, "share_of_its_oxygens_on_Si": 0.26, "share_of_its_oxygens_on_Hf": 0.63}}, "Si_O_Si_bridges": 39, "oxygens_on_one_Si": 18, "O_O_bonds": 0}, "structure_from_the_learned_potentials": {"cell_angstrom": [10.5, 10.5, 30.0], "elements": "O Si O O O O O O O O O O O Si Si Si O O Si Si O O O O Si Si O Si Si O Si O Si O O O O Si O Si Si O O O Si O O O O O Si O O O O O O O Si O Si O Si O O Si Si Si Si O O O O Hf O O O Hf O O O Hf O O Hf O O Hf Hf O O Hf O O O O Hf O O O O Hf Hf O Hf O Hf Hf O Hf O O O Hf O O Hf O O Hf O O O Hf Hf O Hf O O O O Hf Hf O O Hf O O O O O Hf O O O O O O O O O Ba O O Ta O O Ta Ta O Ba Ba O O Ba Ta", "tags": "1001100011101111001100100000111001101100011111010110100111100001110011001211212221112211222111111221212222212112122211212211211122122112211122211111111111111111111111", "positions_angstrom": [[5.133, 0.115, 10.526], [8.002, 7.991, 6.19], [7.133, 3.147, 7.561], [7.846, 6.584, 9.672], [2.649, 6.163, 11.045], [8.863, 3.274, 5.653], [6.727, 7.056, 5.803], [1.797, 2.548, 8.64], [8.669, 1.77, 12.598], [2.843, 9.761, 14.419], [9.556, 4.055, 19.334], [3.029, 1.208, 6.726], [2.985, 2.039, 14.738], [6.371, 9.489, 13.571], [9.982, 2.604, 12.182], [3.449, 8.365, 13.889], [7.755, 9.486, 5.528], [6.931, 1.698, 5.304], [0.347, 3.553, 20.132], [2.408, 7.735, 11.182], [6.109, 5.636, 7.936], [7.339, 0.576, 7.664], [0.139, 2.419, 10.696], [2.779, 5.827, 8.542], [5.842, 5.8, 6.349], [6.678, 1.872, 8.431], [9.803, 2.257, 8.109], [6.895, 0.259, 6.106], [4.747, 9.255, 9.696], [8.897, 6.22, 14.046], [9.095, 4.687, 13.768], [10.271, 7.116, 8.321], [10.006, 3.238, 6.79], [8.824, 1.469, 15.226], [3.851, 3.964, 17.358], [5.298, 10.439, 6.108], [5.126, 5.875, 10.243], [6.343, 0.946, 11.274], [10.113, 4.796, 7.236], [2.876, 5.554, 6.942], [8.895, 7.682, 8.98], [7.066, 1.74, 10.018], [0.553, 0.224, 9.33], [5.824, 1.984, 12.404], [2.728, 0.547, 15.422], [0.196, 10.23, 11.892], [8.03, 8.326, 7.775], [3.537, 3.791, 10.354], [1.516, 6.285, 6.357], [0.739, 2.358, 13.246], [0.14, 9.579, 10.461], [4.183, 9.732, 8.274], [7.453, 8.434, 13.996], [0.881, 2.665, 6.141], [4.234, 6.1, 6.218], [9.228, 8.865, 10.026], [4.94, 8.688, 13.269], [3.658, 8.581, 10.635], [3.534, 5.308, 9.974], [3.01, 3.944, 6.748], [10.464, 6.344, 6.897], [6.355, 4.455, 5.534], [4.367, 0.51, 7.311], [9.583, 4.19, 12.286], [1.144, 8.294, 10.394], [6.243, 6.564, 9.28], [2.219, 2.569, 7.06], [7.271, 3.165, 5.948], [0.415, 1.838, 9.211], [5.872, 8.157, 9.343], [9.401, 7.14, 5.891], [5.075, 1.674, 8.214], [7.38, 9.983, 20.27], [9.131, 10.13, 24.268], [4.258, 9.916, 20.366], [0.32, 2.162, 20.978], [5.63, 8.666, 22.875], [8.909, 5.628, 20.624], [2.131, 0.889, 22.688], [2.132, 3.414, 22.876], [7.381, 0.923, 24.644], [7.39, 8.178, 19.218], [9.369, 8.902, 18.756], [1.126, 0.779, 15.627], [7.38, 7.548, 23.164], [3.879, 6.174, 24.636], [5.984, 2.297, 15.89], [3.658, 3.114, 19.255], [2.131, 10.131, 24.269], [3.882, 8.982, 24.696], [9.129, 0.883, 22.685], [5.794, 0.848, 20.494], [7.996, 3.508, 17.236], [5.467, 5.335, 15.945], [1.735, 4.008, 19.376], [7.508, 7.344, 21.049], [5.726, 0.425, 16.906], [3.881, 0.924, 24.639], [2.131, 8.664, 22.877], [5.734, 9.173, 18.1], [5.632, 6.14, 22.683], [2.038, 5.826, 20.584], [3.881, 2.299, 23.169], [9.131, 3.409, 22.88], [5.631, 4.883, 24.265], [7.378, 3.733, 24.694], [3.879, 7.55, 23.166], [7.202, 1.997, 14.055], [7.38, 8.982, 24.691], [4.084, 8.274, 19.037], [3.999, 1.952, 21.016], [0.382, 3.73, 24.694], [7.336, 4.666, 21.099], [5.632, 10.132, 24.268], [9.132, 8.661, 22.876], [0.378, 6.172, 24.644], [9.087, 0.646, 20.545], [3.563, 7.287, 20.793], [9.134, 6.133, 22.684], [2.401, 0.379, 20.498], [2.125, 6.138, 22.686], [3.881, 3.733, 24.694], [0.356, 4.783, 21.25], [5.984, 3.802, 17.183], [0.38, 7.544, 23.17], [2.178, 9.232, 19.046], [5.636, 5.508, 20.616], [7.466, 1.892, 21.023], [0.381, 8.98, 24.696], [7.38, 6.174, 24.636], [6.16, 0.132, 14.714], [2.13, 4.882, 24.268], [7.38, 2.296, 23.17], [0.305, 7.364, 21.09], [3.744, 4.679, 20.679], [0.381, 2.296, 23.168], [5.631, 3.416, 22.874], [0.432, 10.041, 20.724], [1.122, 6.728, 18.898], [9.613, 1.318, 18.804], [5.633, 0.89, 22.687], [9.131, 4.881, 24.268], [0.379, 0.921, 24.64], [8.431, 6.484, 18.827], [2.429, 1.543, 19.012], [2.338, 7.982, 12.782], [5.65, 4.079, 19.145], [6.969, 10.234, 12.211], [5.675, 6.963, 19.24], [3.411, 6.826, 17.621], [2.109, 4.573, 15.542], [3.046, 1.959, 11.782], [3.611, 7.072, 14.866], [3.739, 0.204, 16.609], [0.484, 8.443, 19.525], [7.679, 0.501, 17.317], [7.611, 3.949, 14.049], [8.958, 1.906, 17.114], [1.138, 2.823, 15.152], [10.17, 4.072, 14.803], [10.02, 5.431, 17.066], [6.396, 6.234, 13.435], [0.247, 2.79, 16.836], [5.344, 1.605, 18.601], [9.866, 9.616, 14.05], [3.59, 5.613, 16.247]]}, "structure_after_r2SCAN": {"cell_angstrom": [10.5, 10.5, 30.0], "elements": "O Si O O O O O O O O O O O Si Si Si O O Si Si O O O O Si Si O Si Si O Si O Si O O O O Si O Si Si O O O Si O O O O O Si O O O O O O O Si O Si O Si O O Si Si Si Si O O O O Hf O O O Hf O O O Hf O O Hf O O Hf Hf O O Hf O O O O Hf O O O O Hf Hf O Hf O Hf Hf O Hf O O O Hf O O Hf O O Hf O O O Hf Hf O Hf O O O O Hf Hf O O Hf O O O O O Hf O O O O O O O O O Ba O O Ta O O Ta Ta O Ba Ba O O Ba Ta", "tags": "1001100011101111001100100000111001101100011111010110100111100001110011001211212221112211222111111221212222212112122211212211211122122112211122211111111111111111111111", "positions_angstrom": [[5.248, 0.122, 10.495], [8.002, 7.991, 6.19], [7.133, 3.147, 7.561], [7.849, 6.582, 9.665], [2.661, 6.286, 11.106], [8.863, 3.274, 5.653], [6.727, 7.056, 5.803], [1.797, 2.548, 8.64], [8.602, 2.093, 12.458], [2.566, 10.475, 14.164], [9.481, 4.958, 19.01], [3.029, 1.208, 6.726], [2.855, 2.714, 14.485], [6.333, 9.902, 13.712], [9.91, 2.913, 11.986], [3.286, 9.039, 13.872], [7.755, 9.486, 5.528], [6.931, 1.698, 5.304], [0.27, 4.46, 19.813], [2.451, 7.874, 11.197], [6.109, 5.636, 7.936], [7.339, 0.576, 7.664], [0.152, 2.447, 10.624], [2.779, 5.827, 8.542], [5.842, 5.8, 6.349], [6.678, 1.872, 8.431], [9.803, 2.257, 8.109], [6.895, 0.259, 6.106], [4.817, 9.283, 9.675], [8.745, 6.809, 13.032], [9.043, 5.271, 13.156], [10.271, 7.116, 8.321], [10.006, 3.238, 6.79], [8.743, 2.213, 15.052], [3.718, 4.579, 17.076], [5.298, 10.439, 6.108], [5.106, 5.952, 10.236], [6.381, 1.036, 11.257], [10.113, 4.796, 7.236], [2.876, 5.554, 6.942], [8.895, 7.682, 8.98], [7.115, 1.792, 9.994], [0.55, 0.224, 9.271], [5.78, 2.14, 12.279], [2.561, 1.263, 15.226], [0.172, 10.335, 11.832], [8.03, 8.326, 7.775], [3.495, 3.89, 10.406], [1.516, 6.285, 6.357], [0.612, 2.8, 13.104], [0.138, 9.615, 10.433], [4.183, 9.732, 8.274], [7.232, 8.778, 14.331], [0.881, 2.665, 6.141], [4.234, 6.1, 6.218], [9.243, 8.866, 10.019], [4.81, 9.343, 13.352], [3.775, 8.595, 10.651], [3.503, 5.397, 10.007], [3.01, 3.944, 6.748], [10.464, 6.344, 6.897], [6.355, 4.455, 5.534], [4.367, 0.51, 7.311], [9.523, 4.479, 11.807], [1.218, 8.402, 10.352], [6.253, 6.576, 9.263], [2.219, 2.569, 7.06], [7.271, 3.165, 5.948], [0.422, 1.828, 9.173], [5.927, 8.18, 9.304], [9.401, 7.14, 5.891], [5.075, 1.674, 8.214], [7.348, 10.9, 19.965], [9.119, 11.039, 23.954], [4.28, 10.766, 20.059], [0.235, 3.092, 20.686], [5.619, 9.576, 22.561], [8.866, 6.565, 20.305], [2.119, 1.799, 22.374], [2.12, 4.324, 22.562], [7.37, 1.833, 24.33], [7.388, 9.08, 18.921], [9.342, 9.875, 18.424], [1.007, 1.571, 15.559], [7.368, 8.457, 22.85], [3.868, 7.083, 24.322], [5.865, 3.018, 15.541], [3.528, 3.964, 19.023], [2.12, 11.041, 23.955], [3.87, 9.891, 24.382], [9.117, 1.793, 22.371], [5.788, 1.751, 20.192], [7.858, 4.362, 16.931], [5.299, 6.021, 15.71], [1.649, 4.897, 19.03], [7.646, 8.327, 20.747], [5.625, 1.185, 16.653], [3.87, 1.833, 24.326], [2.12, 9.574, 22.563], [5.695, 9.962, 17.788], [5.62, 7.05, 22.369], [1.985, 6.734, 20.238], [3.869, 3.208, 22.855], [9.119, 4.319, 22.566], [5.62, 5.792, 23.951], [7.366, 4.643, 24.381], [3.868, 8.46, 22.852], [7.113, 2.617, 13.854], [7.368, 9.891, 24.377], [4.083, 9.089, 18.79], [3.981, 2.8, 20.721], [0.371, 4.64, 24.381], [7.285, 5.613, 20.763], [5.62, 11.042, 23.954], [9.121, 9.57, 22.563], [0.367, 7.081, 24.331], [9.079, 1.527, 20.249], [3.559, 8.139, 20.547], [9.123, 7.043, 22.37], [2.405, 1.185, 20.243], [2.114, 7.048, 22.372], [3.87, 4.642, 24.38], [0.319, 5.701, 20.918], [5.836, 4.463, 16.938], [0.369, 8.454, 22.856], [2.18, 10.043, 18.77], [5.517, 6.332, 20.345], [7.445, 2.799, 20.701], [0.37, 9.89, 24.382], [7.369, 7.084, 24.322], [6.262, 0.706, 14.674], [2.119, 5.792, 23.954], [7.368, 3.206, 22.856], [0.356, 8.281, 20.775], [3.622, 5.511, 20.457], [0.37, 3.205, 22.855], [5.619, 4.325, 22.56], [0.41, 10.928, 20.425], [0.946, 7.604, 18.534], [9.636, 2.226, 18.524], [5.622, 1.799, 22.373], [9.12, 5.791, 23.954], [0.367, 1.831, 24.326], [8.426, 7.415, 18.488], [2.339, 2.366, 18.788], [2.374, 8.33, 12.75], [5.508, 4.962, 18.86], [7.031, 10.404, 12.281], [5.7, 7.865, 19.093], [3.393, 7.344, 17.717], [2.026, 5.329, 15.3], [2.926, 2.009, 11.73], [3.351, 7.955, 15.063], [3.651, 0.864, 16.324], [0.442, 9.336, 19.184], [7.539, 1.434, 17.22], [7.584, 4.534, 13.603], [8.847, 2.762, 16.897], [1.035, 3.614, 14.885], [10.155, 4.906, 14.297], [9.879, 6.259, 16.717], [6.256, 6.75, 13.078], [0.094, 3.713, 16.51], [5.263, 2.506, 18.269], [9.672, 10.338, 13.975], [3.466, 6.322, 16.153]]}, "run_times": ["melt and quench of 2 cells with the learned potential PET-MAD, 64 runs (166 atoms): 1,967 to 9,373 s each on 4 vCPUs (AMD EPYC, Intel Xeon).", "r²SCAN relaxation, 128 runs (166 atoms): 128 to 1,095 s each on 16 vCPUs (AMD EPYC, Intel Xeon).", "HSE06 single point, 4 runs (166 atoms): 546 to 1,048 s each on 16 vCPUs (AMD EPYC, Intel Xeon)."]}